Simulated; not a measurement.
{"formula": "Na2O2", "space_group": "P-62m", "property": "relaxed structure and ground state", "method": {"name": "r²SCAN", "program": "VASP 6.6.1", "in_general": "The crystal is relaxed with density functional theory in VASP, a plane-wave PAW code, using r²SCAN, a meta-GGA functional, with spin. DFT starts from a learned potential's guess (PET-MAD or PET-OMat) where that lies near the starting structure, and from the starting structure too where the guess goes far. A few collinear magnetic orders are tried wherever a moment survives, and the relaxation keeps the starting symmetry unless such an order lowers it. All this is at 0 K, for perfectly ordered crystals, without zero-point energy, spin–orbit coupling, a Hubbard U or long-range dispersion forces. VASP gives the energies, forces and stresses, and our own optimiser moves the atoms and the cell, with the stress corrected for the finite cutoff."}, "notes": ["Its formula, as written here, counts as 2 formula units."], "values": {"volume_Å3_per_atom": 12.04, "density_g_per_cm3": 2.69, "formation_energy_eV_per_atom": -1.219, "cohesive_energy_eV_per_atom": 3.16, "band_gap_eV": 2.5, "least_direct_gap_eV": 2.94, "magnetic_order": "none"}, "structure": {"cell": {"a": 6.141, "c": 4.424}, "sites": [["Na", "3f", 0.3001, 0, 0], ["Na", "3g", 0.6347, 0, 0.5], ["O", "2e", 0, 0, 0.3281], ["O", "4h", "1/3", "2/3", 0.174]], "relaxed_in": "r²SCAN", "starting_structure": "a measured one from the Crystallography Open Database", "before_relaxation": {"space_group": "P-62m", "cell": {"a": 6.22, "c": 4.47}, "sites": [["Na", "3f", 0.276, 0, 0], ["Na", "3g", 0.634, 0, 0.5], ["O", "2e", 0, 0, 0.333], ["O", "4h", "1/3", "2/3", 0.167]]}}, "measured": ["Measured at an unlisted temperature: a = 6.220 Å and c = 4.470 Å (Tallman et al., Journal of the American Chemical Society 79, 2979, 1957; COD 4124685). The relaxed volume is 3.5% smaller. In the measured cell, the relaxed fractional coordinates put every atom within 0.15 Å of its measured place. One O atom's nearest O in the measured crystal lies at 1.49 Å, and in the relaxed one those two lie 1.54 Å apart. Either the calculation or the measurement may be at fault, since published coordinates are often much less sure than the cell."], "notes_on_the_results": {"notes": ["Relaxed Na₂O₂ (its formula unit is taken as NaO): space group P-62m, 12 atoms in the primitive cell, 12.04 Å³ per atom, 2.69 g/cm³", "Neighbours: Na1 has 6 O (4 at 2.29 and 2 at 2.35 Å). Na2 has 6 O (2 at 2.37 and 4 at 2.43 Å). O1 has 1 O at 1.52 Å and 6 Na (3 at 2.35 and 3 at 2.37 Å). O2 has 1 O at 1.54 Å and 6 Na (3 at 2.29 and 3 at 2.43 Å). The shortest Na–Na distance is 3.02 Å.", "DFT ends in this structure both from the starting structure and from a learned potential's guess.", "Formation energy: −1.219 eV per atom, from bcc Na (space group Im-3m) and O₂ molecules.", "Cohesive energy: 3.16 eV per atom, from free atoms. The elements' own are Na 1.08, O 2.81.", "Magnetism: no moments survive from a start with parallel spins.", "Band gap (r²SCAN): 2.50 eV, indirect, from Γ to A. The least direct gap is 2.94 eV, at A."]}, "run_times": {"this_calculation": ["VASP, r²SCAN single point, 3 runs (12 atoms): from 96 s (175 k-points) to 1.9 min (36 k-points, spin-polarised, light settings) on 4 vCPUs (AMD EPYC), summing to 5.4 min.", "The learned potential PET-OMat, finite-difference Hessian to precondition DFT's relaxation, 2 runs (12 atoms): 10 to 14 s each on 4 vCPUs (Intel Xeon).", "VASP, r²SCAN relaxation, 2 runs (12 atoms, 36 k-points): 3.5 min (3 steps) and 4.3 min (4 steps) on 4 vCPUs (AMD EPYC).", "VASP, r²SCAN single point with band energies (12 atoms, 80 k-points, bands at 75 k-points): 3.9 min on 4 vCPUs (AMD EPYC).", "Together these used 70 vCPU-minutes."]}}